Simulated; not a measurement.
{"formula": "Sr2LaMoO6", "space_group": "P2_1/c", "property": "lattice thermal conductivity", "of": {"temperature_K": 300}, "method": {"name": "the phonons' Boltzmann equation with three-phonon, four-phonon and isotope scattering but none by spins, and wave-like tunnelling between branches, on forces from r²SCAN+U", "program": "The DFT code, phono3py 4.13 and FourPhonon 1.3, with our own scripts for the force constants", "known_error": "Our test against measurement left out runs that failed such a check."}, "notes": ["The crystal is taken as perfectly ordered, and any mixing of its elements on one kind of site, as in a solid solution, would usually lower the conductivity, and greatly if their masses differ widely.", "Wavevectors q are in the reciprocal axes of the conventional cell.", "The remaining notes are on the crystal's structure and ground state.", "The gap in r²SCAN+U may be too narrow, but a U on Mo or W can also open a gap in a crystal that is really a metal.", "r²SCAN+U can choose the wrong magnetic order, or give one to a crystal that really has none.", "A U can give moments to a compound with one d electron that really has none, as it does the metal SrVO₃, and VO₂, whose ions really pair."], "caution": "Some of these results are doubtful; see the notes after them.", "structure": {"cell": {"a": 5.903, "b": 6.074, "c": 10.156, "beta": 125.03}, "sites": [["Sr", "4e", 0.2688, 0.0461, 0.749], ["La", "2a", 0, 0, 0], ["Mo", "2d", 0.5, 0, 0.5], ["O", "4e", 0.1809, 0.0362, 0.2827], ["O", "4e", 0.281, 0.6928, 0.0503], ["O", "4e", 0.3756, 0.2311, 0.0623]], "relaxed_in": "r²SCAN+U (U = 2.7 eV on Mo)", "starting_structure": "a calculated one from the Alexandria database"}, "values": {"conductivity_W_per_m_K": null}, "ground_state": {"method": "r²SCAN+U", "program": "dft", "energy_above_hull_meV_per_atom": 47, "magnetic_order": "antiferromagnetic"}, "notes_on_the_results": {"notes": ["Those differ slightly, which adds to the error of any difference between the runs, and can by itself fail a check.", "The conductivity isn't settled, since the fitted force constants miss the cubic forces by 29.1%, where the limit is 25%. That is a failure of the fit, which in a magnet or a metal can come of the electrons changing their state as the atoms move.", "The solution itself came to 1.95 W/(m K), as a mean over directions. That and the figures below may be far off, and count as no values. The force constants were fitted to the forces in 36 randomly displaced supercells, with Born charges found by perturbation theory with PBEsol+U, on the crystal as relaxed in that, with a U of 4.38 eV on Mo.", "By direction, the solution came to 2.02 W/(m K) along a, 1.75 along b and 2.08 along c.", "The forces are those of the antiferromagnetic state that was calculated, at 0 K. Its spins or orbitals then have less symmetry than the crystal, so the fit averages the force constants over their domains, and misses the harmonic forces by 0.6%. Heat that the spins carry is left out, and so is their scattering of phonons. That scattering would lower the lattice's part, above all where the spins are disordered. In our test at 300 K, MnF₂, MnO and MnTe, and NiO and Fe₂O₃ with a U, came out at 0.7 to 1.4 times their measured conductivities, but Cr₂O₃ at 3.4 times.", "The heat capacity is 2.34 MJ/(m³ K). In displacements as large as classical thermal motion's, the cubic forces are 18% of the harmonic ones. The strongest bonds set that figure, which says little of a loosely held atom. Over all the modes, most of which carry little heat, the phonons' widths are on average 5.0% of their frequencies. Four-phonon collisions make 9% of the scattering of those that carry the heat.", "Half of the heat is carried by phonons below 49 cm⁻¹, and nine tenths below 171, in a spectrum that reaches 741. Half is carried by free paths of over 10 nm, in modes that hold 0.68% of the heat capacity. Half is carried by phonons that are faster than 2.5 km/s, and half by those that live longer than 3.7 ps. These medians follow whichever modes still carry the heat, so more scattering can raise them.", "By frequency, in steps of 50 cm⁻¹ from zero, the shares of the heat are 51, 24, 13, 5, 2, 1 and 1%, with 4% above 350. By branch, counted from the lowest at each wavevector, the first 6 carry 20, 21, 22, 4, 2 and 2%, and the other 54 together 28%.", "These are the 8 modes with the largest shares of the heat on this mesh of 315 wavevectors, each with its number of equivalent wavevectors, its frequency, speed and lifetime, and their joint share: branch 3 at q = (1/9, 0, −1/5), ×2, 42 cm⁻¹, 5.6 km/s, 15 ps, 5.0%; branch 3 at q = (0, 0, 1/5), ×2, 47 cm⁻¹, 5.5 km/s, 12 ps, 3.9%; branch 3 at q = (0, 1/7, 0), ×2, 46 cm⁻¹, 5.7 km/s, 8.9 ps, 3.6%; branch 3 at q = (1/9, 1/7, −1/5), ×4, 61 cm⁻¹, 5.1 km/s, 5.1 ps, 2.6%; branch 1 at q = (1/9, 0, 0), ×2, 22 cm⁻¹, 3.4 km/s, 20 ps, 2.6%; branch 3 at q = (1/9, 0, 0), ×2, 42 cm⁻¹, 5.3 km/s, 7.5 ps, 2.3%; branch 2 at q = (1/9, 0, −1/5), ×2, 24 cm⁻¹, 3.2 km/s, 20 ps, 2.2%; branch 2 at q = (0, 1/7, 0), ×2, 28 cm⁻¹, 3.3 km/s, 15 ps, 2.1%. The modes nearest Γ also stand for the longer waves that the mesh misses, so their shares, and those of the lowest frequencies, depend on the mesh.", "It would be 8% higher without four-phonon scattering, the same with one isotope of each element, and the same by relaxation times. Tunnelling between modes gives 27% of it, or 0.53 W/(m K), which is left out of the shares of the heat above. Our own correction for the longest sound waves, which phono3py's mesh samples poorly, gives 12% of the conductivity. In grains of 100 nm, whose walls scatter every phonon, it is 1.68 W/(m K), or 86% as much. That includes 0.54 W/(m K) of tunnelling, which was calculated again with the walls' scattering added to the modes' widths. Of the heat in those grains, tunnelling aside, half is carried below 61 cm⁻¹ and nine tenths below 197, and the lowest three branches carry 55%. With tunnelling, the conductivity within such a grain is 1.75 W/(m K) along a, 1.52 along b and 1.75 along c. Tunnelling isn't calculated again for the mean values without four-phonon scattering and with one isotope of each element, but is held at 0.53 W/(m K).", "By the fitted force constants, the lowest optical mode at Γ is 69 cm⁻¹, with 46% of its kinetic energy on Sr, 20% on La, 17% on Mo and 16% on O; and the lowest mode of the waves that double the cell, at q = (1/2, 0, 0), is 18 cm⁻¹, with 40% of its kinetic energy on La, 37% on Sr and 23% on O. Under 40 cm⁻¹ the fit can be off by tens of cm⁻¹, and can hide a weak instability. A mode can be low because its atoms are heavy, so these shares needn't show which atom is held most loosely.", "At 300 K its phonons are strongly damped. Heat then also shifts their frequencies, which is left out, and can change the value by a third or more.", "A separate calculation of its harmonic spectrum, by frozen waves, found no imaginary mode at its own wavevectors."]}, "run_times": {"this_property": ["Drawing of randomly displaced supercells: 2 s on 4 vCPUs (AMD EPYC).", "r²SCAN+U single point, 38 runs (spin-polarised): from 2.6 min (120 atoms, 4 k-points) to 33 min (200 atoms, 4 k-points) on 16 vCPUs, summing to 4.8 h.", "r²SCAN+U single point, with its SCF unconverged (160 atoms, 2 k-points, spin-polarised): 21 min on 16 vCPUs (Intel Xeon).", "r²SCAN+U single point, 2 runs (spin-polarised): 11 min (120 atoms, 4 k-points) and 35 min (160 atoms, 2 k-points) on 32 vCPUs.", "PBEsol+U single point, 3 runs (40 atoms, spin-polarised): from 20 s (16 k-points) to 79 s (90 k-points) on 16 vCPUs (Intel Xeon), summing to 2.1 min.", "PBEsol+U search for the lowest filling of the orbitals (40 atoms, 4 k-points, spin-polarised, light settings): 6.2 min on 4 vCPUs (Intel Xeon).", "PBEsol+U relaxation (40 atoms, 16 k-points, spin-polarised, 8 steps): 78 s on 16 vCPUs (Intel Xeon).", "PBEsol+U single point with band energies, 2 runs (40 atoms, 90 k-points, spin-polarised): 1.8 min (bands at 36 k-points) and 2.7 min (bands at 79 k-points) on 16 vCPUs (Intel Xeon).", "PBEsol+U DFPT permittivity and Born charges with their ground state (40 atoms, 36 k-points, further k-points of its own for the field's response, spin-polarised): 6.2 min on 16 vCPUs (Intel Xeon).", "phono3py and FourPhonon, phonon Boltzmann transport with three-phonon scattering and randomly sampled four-phonon processes, after a fit of force constants to given forces (20 atoms, 315 three-phonon q-points): 7.8 min on 16 vCPUs (AMD EPYC).", "Together these used 113 vCPU-hours."]}}